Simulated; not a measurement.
{"formula": "K2CaMgSb2", "space_group": "P-4m2", "property": "orbital make-up of the electronic states", "method": {"name": "r²SCAN+rVV10, with Löwdin's projections of the states", "program": "our DFT code", "known_error": "In our tests on 61 crystals, our DFT code and VASP agreed within 0.05 eV on a centre and 1 point on a share nine times in ten, but another choice of orbitals often changes a share by 10 to 60% of itself, and typically moves a centre by 0.1 eV, or by 0.3 for an early metal's d and 0.7 for a metal's p."}, "notes": ["Our DFT code projects the states on free atoms' orbitals, made orthogonal by Löwdin's method, and our own script averages over energy, so counts and shares are approximate.", "A shell's centre is the mean energy of the middle 80% of its filled states, over all its element's atoms, and its marks are the means around their 10% and 90% points. Its count includes its share of the bonds, so a formally empty shell has one too.", "Energies are from the valence-band top, and states are counted down to −17 eV. A shell may have gaps between its marks, so its centre is a mean and needn't be a level. Weight in a distant band can pull a mark far out, and the centre too.", "The shares of the highest filled and the lowest empty state are means over any states that are degenerate with them. Those within 0.3 eV can differ, since a flatter band nearby can outweigh that state.", "The empty d shell of Ca is projected on for the shares, and not for the counts.", "The d shell of Ca is wide enough to take in part of the neighbours' states, so its weight in the filled states can be too high.", "These states are calculated without spin–orbit coupling, which would split Sb 5p.", "The remaining notes are on the crystal's structure and ground state.", "The gap in r²SCAN+rVV10 is typically 20 to 30% too narrow, by our tests.", "With spin–orbit coupling a gap in r²SCAN+rVV10 is usually too narrow, so it needn't be nearer the real one than the gap without."], "caution": "Some of these results are doubtful; see the notes after them.", "structure": {"cell": {"a": 5.021, "c": 8.243}, "sites": [["K", "2g", 0, 0.5, 0.3586], ["Ca", "1a", 0, 0, 0], ["Mg", "1b", 0.5, 0.5, 0], ["Sb", "2g", 0, 0.5, 0.7927]], "relaxed_in": "r²SCAN+rVV10", "starting_structure": "a calculated one from the Open Quantum Materials Database"}, "values": {"filled_shells": {"K 3p": {"electrons_per_atom": 6.0, "centre_eV": -14.24, "lower_mark_eV": -14.3, "upper_mark_eV": -14.2}, "Sb 5s": {"electrons_per_atom": 1.8, "centre_eV": -7.77, "lower_mark_eV": -8.1, "upper_mark_eV": -6.7}, "Sb 5p": {"electrons_per_atom": 4.8, "centre_eV": -0.78, "lower_mark_eV": -2.1, "upper_mark_eV": -0.1}}, "shares_within_0.3_eV_of_the_valence_band_top_percent": {"Sb 5p": 84, "Ca 3d": 11, "the rest": 4}, "shares_within_0.3_eV_of_the_conduction_band_bottom_percent": {"Sb 5s": 19, "Ca 3d": 9, "Sb 5p": 8, "the rest": 65}, "shares_of_the_highest_filled_state_percent": {"Sb 5p": 80, "Ca 3d": 19, "the rest": 2}, "shares_of_the_lowest_empty_state_percent": {"Sb 5s": 26, "Sb 5p": 4, "Ca 3d": 2, "the rest": 68}}, "ground_state": {"method": "r²SCAN+rVV10", "program": "our DFT code", "energy_above_hull_meV_per_atom": 12, "magnetic_order": "none"}, "notes_on_the_results": {"notes": ["The highest energy at which K 3p holds most of the states is −14.17 eV, and the next band begins 5.80 eV above that.", "The rest of the states lies in shells that aren't named, such as most elements' outer s, or in no orbital, as between the atoms. At the conduction-band bottom it is so large that the named shells are a poor description. Most metals' empty p shells aren't projected on, so their neighbours' counts and shares take in part of that weight."]}, "run_times": {"this_property": ["Our DFT code, r²SCAN+rVV10 single point with density of states, 2 runs (6 atoms, 75 k-points, 847-point k-mesh for the density of states): 17 s each on 16 vCPUs (Intel Xeon).", "Of these, the runs added for the analysis of the shells (methods run: r²SCAN+rVV10) used 4.5 vCPU-minutes.", "Of these, the runs added for the analysis of the band edges (methods run: r²SCAN+rVV10) used 4.5 vCPU-minutes.", "A calculation may also rest on runs that weren't added for it."]}}